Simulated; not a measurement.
{"formula": "Li2CeSc2Se6", "space_group": "C2/m", "property": "effective masses", "method": {"name": "r²SCAN without spin–orbit coupling or phonons, as the bare bands' conductivity masses, averaged over each edge's carriers at 300 K", "program": "The DFT code and BoltzTraP2 26.3.1"}, "notes": ["A carrier's mass is the harmonic mean over directions.", "The distance to the next band is the least at one k-point, among the states within 0.1 eV of the edge.", "A density-of-states mass gives the effective density of states at 300 K, and can lie under the conductivity mass where a band isn't parabolic.", "Values are capped at 50 mₑ. A heavier mass is only rough, and the interpolation's noise can make it far too light.", "Coordinates of k are in the reciprocal axes of the conventional cell.", "The remaining notes are on the crystal's structure and ground state.", "r²SCAN leaves the 4f electron of trivalent Ce at the Fermi level, which can make an insulator a metal. A partly filled 4f shell has several states in r²SCAN, and a calculation can end in one that is up to 0.1 eV per atom above the lowest."], "caution": "Some of these results are doubtful; see the notes after them.", "values": {"electron_mass_mₑ": "over 50", "electron_masses_by_direction_mₑ": {"at 9° from a": "over 50", "along b": "over 50", "at 9° from the normal to the ab plane": "over 50"}, "electron_density_of_states_mass_mₑ": 37, "effective_density_of_conduction_states_at_300_K_per_cm3": 5.6e+21, "conduction_bottom_at": "zone-boundary point k = (0.5, 0.5, −0.5)", "distance_to_the_next_conduction_band_eV": 0.14, "hole_mass_mₑ": 1.2, "hole_masses_by_direction_mₑ": {"normal to the ab plane": 0.67, "along a": 1.8, "along b": 2.0}, "hole_density_of_states_mass_mₑ": 3.4, "effective_density_of_valence_states_at_300_K_per_cm3": 1.6e+20, "valence_top_at": "near k = (0, 0.42, 0)", "distance_to_the_next_valence_band_eV": 0.01}, "structure": {"cell": {"a": 6.831, "b": 11.916, "c": 6.818, "beta": 109.6}, "sites": [["Li", "4g", 0, 0.1672, 0], ["Ce", "2c", 0, 0, 0.5], ["Sc", "4h", 0, 0.3338, 0.5], ["Se", "4i", 0.2636, 0, 0.2578], ["Se", "8j", 0.2497, 0.3253, 0.2589]], "relaxed_in": "r²SCAN", "starting_structure": "a calculated one from the Alexandria database"}, "ground_state": {"method": "r²SCAN", "program": "dft", "energy_above_hull_meV_per_atom": 54, "magnetic_order": "none"}, "notes_on_the_results": {"notes": ["Electrons, whose edge lies at the zone-boundary point k = (0.5, 0.5, −0.5): 810 mₑ at 9° from a, 960 along b and 1400 at 9° from the normal to the ab plane, with a harmonic mean of 1000. Their density-of-states mass, with all bands and valleys, is 37.0 mₑ. At the edge's own wavevector, the next band lies 0.16 eV higher. Among the states within 0.1 eV of the edge, that vertical distance falls to about 0.14 eV.", "HSE06 puts the conduction bottom at zone-boundary point k = (0, 1, 0.5), so the electrons' masses may differ from these.", "The gap of these bands, 0.99 eV, is well under HSE06's with spin–orbit coupling, 1.76, so their edges may be other states than the real ones, or have other shapes.", "The conduction band may be cerium's 4f, which r²SCAN misplaces.", "The remaining notes are on the crystal's structure and ground state.", "At its size, the gap in r²SCAN is typically 20 to 40% too narrow, by our tests, and can be under half the real one.", "Its Ce comes out tetravalent, with no moment, which is doubtful in a compound without N, O, F or Cl: in our tests Ce was trivalent in all 30 such compounds that had a gap and a measured structure, though most of their formulas ask for that. So the real crystal, if it exists, may have moments on Ce, and then a narrower gap or none, whatever the method's usual error."], "on_the_method": {"known_error": "We have no test on bands as narrow as its electrons', whose masses depend strongly on the functional, and whose real carriers often hop as small polarons."}}, "run_times": {"this_property": ["r²SCAN single point with band energies, 5 runs (11 atoms, 100 k-points): from 14 s (bands at 68 k-points) to 27 s (bands at 320 k-points) on 16 vCPUs (Intel Xeon), summing to 95 s.", "r²SCAN single point with band energies (11 atoms, 100 k-points, bands at 1 k-point): 15 s on 4 vCPUs (Intel Xeon).", "BoltzTraP2, band interpolation and Boltzmann transport (11 atoms, 10 bands, 573 irreducible k-points): 9 s on 4 vCPUs (Intel Xeon).", "Together these used 27 vCPU-minutes."]}}